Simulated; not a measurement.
{"formula": "TiAgAl2", "space_group": "P4/mmm", "property": "optical response and colour of a metal", "method": {"name": "r²SCAN", "program": "dft", "known_error": "In our tests on 21 metals, its reflectance near 633 nm missed the measured one by 4 percentage points in the median, but by 19 to 28 in copper, TiN and AuAl₂, and in an earlier test by 38 in VN."}, "notes": ["The spectrum is that of independent particles, without local fields or spin–orbit coupling. The free electrons' damping isn't calculated, but taken as 0.1 eV. The transitions between bands are smeared by 0.1 eV, and their lifetimes, which would smooth peaks and dips, are left out.", "A reflectance is a flat surface's at normal incidence, and the colour is that of its mirror reflection in daylight. They and ε are means over polarisations. The film is free-standing and has that mean ε, and the sunlight is AM1.5G. The sphere is far smaller than the wavelength, and a value for a range is a mean over photon energy. The dip is the lowest clear local minimum from 390 to 750 nm, and its place is only rough.", "r²SCAN puts the filled d bands of Ag too high, so any transitions from them begin too low, in a true metal by some tenths of an eV.", "The lowest plasmon is taken as the first energy at which ε₁ rises through zero with an ε₂ under 2, or under 5 if that zero is sharp. The strongest peak of energy loss can lie far higher. Over 8 eV ε₁ often grazes zero, so the plasmon can be many eV wide, and another zero could have counted. Its energy hasn't been tested against measurement."], "structure": {"cell": {"a": 2.879, "c": 7.771}, "sites": [["Ti", "1a", 0, 0, 0], ["Ag", "1b", 0, 0, 0.5], ["Al", "2h", 0.5, 0.5, 0.2483]], "relaxed_in": "r²SCAN", "starting_structure": "a calculated one from the Alexandria database"}, "values": {"unscreened_plasma_energy_of_free_electrons_eV": 4.41, "least_unscreened_plasma_energy_over_polarisations_eV": 4.29, "polarisation_of_plasmon_and_onset": "none, as they are those of the mean ε", "lowest_plasmon_eV": 15.92, "interband_onset_eV": null, "reflectance_percent": {"450 nm": 49, "550 nm": 51, "633 nm": 55, "650 nm": 55}, "permittivity_at_633_nm": {"ε1": 1.3, "ε2": 23}, "dip_in_reflectance": {"wavelength_nm": 420, "reflectance_percent": 49}, "interband_ε2": {"0.5 eV": 28, "0.75 eV": 26, "1 eV": 26, "1.25 eV": 26, "1.5 eV": 25, "2 eV": 21, "3 eV": 18, "5 eV": 7.7}, "colour_CIELAB": {"L*": 77, "a*": 0, "b*": 2, "C*": 2}, "sunlight_absorbed_by_an_opaque_piece_percent": 45, "daylight_through_a_10_nm_film_percent": 22, "width_of_hyperbolic_range_eV": 0.0, "absorption_of_a_small_sphere_in_water_um2_per_um3": {"400 to 700 nm": 12, "700 to 1350 nm": 4.8}, "mean_interband_ε2_from_800_to_2500_nm": 26}, "ground_state": {"method": "r²SCAN", "program": "dft", "energy_above_hull_meV_per_atom": 89, "magnetic_order": "none"}, "notes_on_the_results": {"notes": ["The free electrons' plasma energy is 4.41 eV (4.3 across c and 4.6 along c). The mean ε₁ first rises through zero at 0.88 eV, but with an ε₂ of 29 that is too damped to count as a plasmon. The lowest zero that is sharp, or has little loss, is the plasmon at 15.92 eV.", "The mean ε₂ of the transitions between bands is already over 1 at 0.3 eV, the lowest energy that is looked at, so no onset is given. A clear window, in which it stays under 1 just above the plasmon, is looked for only where the plasmon lies under 5 eV.", "At 633 nm, by axis, ε is 2.3 + 22i across c and −0.72 + 24i along c. Depending on the polarisation, it reflects 54% across c and 57% along c, a contrast of 3 points.", "The absorption of a small sphere of it in water has no strong, clear peak between 0.5 and 5 eV, but rises to 57 μm² per μm³ by 5 eV. The sphere's plasmon needs ε₁ near −3.5 and a small ε₂.", "From 3.22 eV to 3.62 eV, ε₁ is negative for one polarisation and positive for another, and that is the widest of several such stretches. But to count as hyperbolic it has to be larger in size than ε₂ in both, and no such range is 0.05 eV wide. Within that stretch it comes nearest at 3.48 eV, where ε is −1.2 + 20i across c and 0.98 + 17i along c."]}, "run_times": {"this_property": ["r²SCAN single point with independent-particle optics (4 atoms, 968 k-points, 484-point k-mesh for the optics, 45 bands, k·p interpolation between the k-points): 31 s on 4 vCPUs (Intel Xeon)."]}}